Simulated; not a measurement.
{"formula": "SrCaMg", "space_group": "Pnma", "property": "Bader charges", "method": {"name": "r²SCAN, with Bader's analysis of the density", "program": "our DFT code", "known_error": "In our tests on over 100 crystals, our DFT code's and VASP's mean charges of an element differed by 0.01 e in the median, and by about 0.3 e at most, in perchlorates, where our DFT code's match a calculation with all the electrons."}, "notes": ["A Bader charge is not an oxidation state: in a salt it's usually smaller, and in an alloy it also counts how the atoms share the space.", "Our own script averages the atoms' charges, and gives any maximum of the density on a bond between two like atoms of a non-metal or metalloid to those atoms.", "Electrons between the atoms, as in an electride, count as an atom's unless the density has a maximum there."], "caution": "The crystal's structure or ground state is in some doubt; see the notes after the results.", "structure": {"cell": {"a": 8.228, "b": 4.058, "c": 14.152}, "sites": [["Sr", "4c", 0.1356, 0.25, 0.1013], ["Ca", "4c", 0.1177, 0.25, 0.3897], ["Mg", "4c", 0.1242, 0.25, 0.7571]], "relaxed_in": "r²SCAN", "starting_structure": "a calculated one from the Alexandria database"}, "values": {"mean_charges_e": {"Sr": 0.99, "Ca": 0.79, "Mg": -1.78}, "mean_basin_volumes_Å3": {"Sr": 29.4, "Ca": 29.6, "Mg": 59.1}}, "ground_state": {"method": "r²SCAN", "program": "our DFT code", "energy_above_hull_meV_per_atom": 52, "magnetic_order": "none"}, "notes_on_the_results": {"notes": ["The remaining notes are on the crystal's structure and ground state.", "Another structure of this formula, one from Alexandria in space group I4mm, lies 11 meV per atom below the crystal."]}, "run_times": {"this_property": ["Our DFT code, r²SCAN single point with Bader charges (12 atoms, 180 k-points): 8 s on 16 vCPUs (AMD EPYC)."]}}